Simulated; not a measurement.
{"formula": "YMnNi2", "space_group": "R-3m", "property": "optical response and colour of a metal", "method": {"name": "r²SCAN", "program": "dft", "known_error": "In our tests on 21 metals, its reflectance near 633 nm missed the measured one by 4 percentage points in the median, but by 19 to 28 in copper, TiN and AuAl₂, and in an earlier test by 38 in VN."}, "notes": ["The spectrum is that of independent particles, without local fields or spin–orbit coupling. The free electrons' damping isn't calculated, but taken as 0.1 eV. The transitions between bands are smeared by 0.1 eV, and their lifetimes, which would smooth peaks and dips, are left out.", "A reflectance is a flat surface's at normal incidence, and the colour is that of its mirror reflection in daylight. They and ε are means over polarisations. The film is free-standing and has that mean ε, and the sunlight is AM1.5G. The sphere is far smaller than the wavelength, and a value for a range is a mean over photon energy.", "These are the figures of the magnetic order that is given, and can change much with that order. The plasma energy and colour can be far off if the moments are false. Its magnetic order, with its orbitals, has less symmetry than the structure, and so adds to any difference between polarisations. Domains, or warmth, would average that part out.", "The lowest plasmon is taken as the first energy at which ε₁ rises through zero with an ε₂ under 2, or under 5 if that zero is sharp. The strongest peak of energy loss can lie far higher. Over 8 eV ε₁ often grazes zero, so the plasmon can be many eV wide, and another zero could have counted. Its energy hasn't been tested against measurement.", "The remaining notes are on the crystal's structure and ground state.", "r²SCAN can give a metal moments that are too large, or that the real one lacks, and can choose the wrong order."], "caution": "The crystal's structure or ground state is in some doubt; see the notes after the results.", "structure": {"cell": {"a": 4.111, "c": 13.73}, "sites": [["Y", "3a", 0, 0, 0], ["Mn", "3b", 0, 0, 0.5], ["Ni", "6c", 0, 0, 0.2007]], "relaxed_in": "r²SCAN", "starting_structure": "a calculated one from the Alexandria database"}, "values": {"unscreened_plasma_energy_of_free_electrons_eV": 3.31, "polarisation_of_plasmon_and_onset": "across c", "lowest_plasmon_eV": 13.1, "interband_onset_eV": null, "reflectance_percent": {"450 nm": 56, "550 nm": 55, "633 nm": 59, "650 nm": 60}, "permittivity_at_633_nm": {"ε1": -4.1, "ε2": 21}, "interband_ε2": {"0.5 eV": 70, "0.75 eV": 44, "1 eV": 33, "1.25 eV": 29, "1.5 eV": 26, "2 eV": 21, "3 eV": 12, "5 eV": 6.1}, "plasmonic_quality_−ε1/ε2_at_633_nm": 0.19, "colour_CIELAB": {"L*": 80, "a*": 2, "b*": 1, "C*": 2}, "sunlight_absorbed_by_an_opaque_piece_percent": 40, "daylight_through_a_10_nm_film_percent": 24, "width_of_hyperbolic_range_eV": null, "absorption_of_a_small_sphere_in_water_um2_per_um3": {"400 to 700 nm": 16, "700 to 1350 nm": 4.6}, "mean_interband_ε2_from_800_to_2500_nm": 38}, "ground_state": {"method": "r²SCAN", "program": "dft", "energy_above_hull_meV_per_atom": 42, "magnetic_order": "antiferromagnetic"}, "notes_on_the_results": {"notes": ["The free electrons' plasma energy is 3.31 eV (3.6 across c and 2.5 along c). The plasmon is given for light polarised across c, where the crystal conducts best. With the transitions between bands, the lowest plasmon lies at 13.10 eV, where that polarisation's ε₁ rises through zero and ε₂, with the free electrons' part, is 0.97.", "For light polarised across c, the ε₂ of the transitions between bands is already over 1 at 0.3 eV, the lowest energy that is looked at, so no onset is given. A clear window, in which it stays under 1 just above the plasmon, is looked for only where the plasmon lies under 5 eV.", "At 633 nm, by axis, ε is −7.2 + 21i across c and 2.1 + 22i along c. Depending on the polarisation, the reflectance runs from 54 to 63%, a contrast of 9 points.", "The absorption of a small sphere of it in water has no strong, clear peak between 0.5 and 5 eV, but rises to 90 μm² per μm³ by 5 eV. The sphere's plasmon needs ε₁ near −3.5 and a small ε₂.", "From 0.46 eV to 2.54 eV, ε₁ is negative for one polarisation and positive for another. But to count as hyperbolic it has to be larger in size than ε₂ in both, and no such range is 0.05 eV wide. Within that stretch it comes nearest at 1.01 eV, where ε is −11 + 40i across c and 12 + 23i along c.", "The order of its spins splits polarisations that the structure makes alike, so its contrast between polarisations and any hyperbolic range may owe something to that order, and aren't given as values.", "The remaining notes are on the crystal's structure and ground state.", "In its magnetic order, a distortion strains the crystal by up to 0.8% and shifts atoms by up to 0.01 Å, which is averaged out in the structure that is given."]}, "run_times": {"this_property": ["r²SCAN single point with independent-particle optics (8 atoms, 720 k-points, 180-point k-mesh for the optics, 144 bands, k·p interpolation between the k-points, spin-polarised): 2.3 min on 16 vCPUs (Intel Xeon)."]}}